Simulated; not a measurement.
{"formula": "C16H18Cl2N2O10Pd", "space_group": "P-1", "property": "refractive index and optical absorption", "method": {"name": "r²SCAN+rVV10 by independent particles, moved to HSE06's gap, without excitons, local fields, phonons or spin–orbit coupling", "program": "dft", "known_error": "In our tests on three crystals of molecules or rare-gas atoms the refractive index was 6 to 9% too high, partly because their relaxed cells are denser than the measured ones."}, "notes": ["If this gap lies between the filled and the empty d levels of Pd, excitations within that shell can absorb light far below it.", "The onsets rest on HSE06's gap, which is too narrow in such crystals, and leave out excitons, which lower a real edge and so take back much of that error, or reverse it. In our two tests, that gap lay 0.3 and 0.4 eV above the measured edge of absorption.", "The remaining notes are on the crystal's structure and ground state.", "In a crystal of molecules, the gap in r²SCAN+rVV10 was typically 35 to 45% narrower than by G₀W₀ in our tests."], "values": {"refractive_index_at_long_wavelengths": 1.73, "electronic_permittivity": 2.99, "refractive_index_at_589_nm": 1.77, "refractive_index_at_589_nm_by_polarisation": {"at 41° from b": 1.6, "at 45° from a": 1.82, "at 40° from c": 1.87}, "birefringence_at_long_wavelengths": 0.253, "birefringence_at_589_nm": 0.274, "abbe_number": 27, "onset_of_direct_absorption_at_1_per_μm_eV": 4.25, "onset_above_band_gap_eV": 0.44, "onset_of_direct_absorption_at_10_per_μm_eV": 5.03, "direct_absorption_at_589_nm_per_μm": 0, "efficiency_of_an_ideal_solar_cell_0.5_μm_thick_by_direct_absorption_percent": 0.0}, "structure": {"cell": {"a": 4.892, "b": 7.688, "c": 13.87, "alpha": 97.47, "beta": 99.86, "gamma": 99.15}, "sites": [["N", "2i", 0.0053, 0.1387, 0.8868], ["H", "2i", -0.0146, 0.0648, 0.4183], ["H", "2i", 0.0478, 0.3846, 0.664], ["H", "2i", 0.0899, 0.646, 0.561], ["H", "2i", -0.0014, 0.2916, 0.3214], ["H", "2i", 0.1403, 0.3933, 0.1091], ["H", "2i", 0.2622, 0.4197, 0.42], ["H", "2i", 0.3799, 0.0079, 0.1916], ["H", "2i", 0.394, 0.292, 0.9547], ["H", "2i", 0.4126, 0.1762, 0.5105], ["Pd", "1a", 0, 0, 0], ["C", "2i", 0.0333, 0.316, 0.7268], ["C", "2i", 0.0751, 0.3147, 0.4014], ["C", "2i", 0.1971, 0.8157, 0.2743], ["C", "2i", 0.2046, 0.9027, 0.1927], ["C", "2i", 0.2286, 0.2661, 0.8891], ["C", "2i", 0.2488, 0.3581, 0.8101], ["C", "2i", 0.4413, 0.8658, 0.3587], ["C", "2i", 0.5009, 0.4959, 0.8113], ["O", "2i", 0.1564, 0.1569, 0.4327], ["O", "2i", 0.3039, 0.486, 0.1065], ["O", "2i", 0.3412, 0.0385, 0.649], ["O", "2i", 0.4018, 0.7955, 0.4374], ["O", "2i", 0.4759, 0.4222, 0.2566], ["Cl", "2i", 0.2228, 0.8014, 0.9162]], "relaxed_in": "r²SCAN+rVV10", "starting_structure": "a measured one from the Crystallography Open Database"}, "ground_state": {"method": "r²SCAN+rVV10", "program": "dft", "energy_above_hull_meV_per_atom": 190, "magnetic_order": "none"}, "notes_on_the_results": {"notes": ["Every transition is moved up by 1.26 eV, which makes the least direct gap 3.81 eV, as in HSE06. That is also its band gap.", "The transition across r²SCAN+rVV10's least direct gap, at Γ, is forbidden or nearly so: its Kane energy 2|p|²/m is under 0.01 eV. The first transition at that point whose mean Kane energy is 1 eV or more lies 1.88 eV higher.", "Direct absorption that is under 1 per μm, but can still matter in a thick piece, begins at the least direct gap of 3.81 eV.", "Some polarisation reaches 1 per μm at 4.22 eV, and at 4.36 eV all of them do, a spread of 0.13 eV. The first polarisation lies at 37° from a and the last at 37° from c, 73° apart. In between, the strongest absorption falls back to 1.8 per μm, at 4.32 eV.", "Up to 11 eV, the mean ε₂, smoothed by 0.1 eV, has peaks of 5.3 at 5.9 eV and 1.4 at 8.5 eV.", "The remaining notes are on the crystal's structure and ground state.", "Its volume ends 6% smaller than in the measured structure from which it began. The calculation leaves out thermal and zero-point expansion."]}, "run_times": {"this_property": ["HSE06 single point with band energies (49 atoms, 24 k-points, bands at 7 k-points): 38 s on 32 vCPUs (AMD EPYC).", "r²SCAN+rVV10 single point with independent-particle optics (49 atoms, 36 k-points, 217 bands, k·p interpolation between the k-points): 49 s on 16 vCPUs (AMD EPYC).", "r²SCAN+rVV10 single point with independent-particle optics (49 atoms, 36 k-points, 1 k-point for the optics, 75 empty bands): 32 s on 16 vCPUs (AMD EPYC).", "Together these used 42 vCPU-minutes."]}}